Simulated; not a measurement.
{"formula": "La2MgPt4Sb3", "space_group": "P-4m2", "property": "Mössbauer parameters", "of": {"nucleus": "121Sb"}, "method": {"name": "r²SCAN", "program": "dft", "known_error": "In our tests its isomer shifts missed 16 measured ones by 0.5 mm/s on average, and its quadrupole couplings missed 83 measured ones of various elements, three of them Sb's, by 10% in the median."}, "notes": ["The parameters are for atoms at rest. Velocities are for the γ ray of 37.13 keV. The coupling is eQVzz, for the ground level's tabulated quadrupole moment Q of −543 mb (Stone, IAEA, INDC(NDS)-0833, 2021). A site's number counts its element's sites in the structure's order.", "The isomer shift is against InSb, from the density at the nucleus by a straight line that is fitted to the measured shifts of 16 sites. In our tests that line put InSb itself at +0.47 mm/s, and not at zero. How well it ranks similar crystals hasn't been tested.", "Spin–orbit coupling is left out, which can move the gradients at and beside Pt and Sb. In our tests it moved some heavy elements' by next to nothing, and Bi's in Bi₂Se₃ by over half."], "structure": {"cell": {"a": 4.549, "c": 10.794}, "sites": [["La", "2g", 0, 0.5, 0.2645], ["Mg", "1a", 0, 0, 0], ["Pt", "1c", 0.5, 0.5, 0.5], ["Pt", "1d", 0, 0, 0.5], ["Pt", "2g", 0, 0.5, 0.8714], ["Sb", "1b", 0.5, 0.5, 0], ["Sb", "2g", 0, 0.5, 0.6316]], "relaxed_in": "r²SCAN", "starting_structure": "a calculated one from the Alexandria database"}, "values": {"sites": {"Sb1": {"isomer_shift_mm_per_s": 2.3, "quadrupole_coupling_mm_per_s": 0.77, "Vzz_1e21_V_per_m2": -1.76, "asymmetry": 0, "Vzz_axis": "along c"}, "Sb2": {"isomer_shift_mm_per_s": 2.11, "quadrupole_coupling_mm_per_s": 1.94, "Vzz_1e21_V_per_m2": -4.43, "asymmetry": 0.52, "Vzz_axis": "at right angles to c"}}, "mean_isomer_shift_mm_per_s": 2.17}, "ground_state": {"method": "r²SCAN", "program": "dft", "energy_above_hull_meV_per_atom": 49, "magnetic_order": "none"}, "notes_on_the_results": {"notes": ["By Löwdin's projections, Sb1's valence shell holds 1.60 s and 3.78 p electrons, of which the p orbital along the axis of Vzz holds 1.22 electrons, and the two across it 1.28 each on average; Sb2's valence shell holds 1.54 s and 3.53 p electrons, of which the p orbital along the axis of Vzz holds 1.22 electrons, and the two across it 1.16 each on average. These counts move charge from anions to cations, so they compare only between sites with like neighbours, and to about 0.03 electron. In our tests an imbalance of under 0.2 electron followed the gradient poorly. In a few test crystals an s electron was worth about −19 mm/s of shift, and a p electron +1."]}, "run_times": {"this_property": ["r²SCAN single point with electric field gradients (10 atoms, 1,690 k-points): 27 s on 16 vCPUs (AMD EPYC).", "r²SCAN single point with electric field gradients (10 atoms, 784 k-points): 55 s on 4 vCPUs (AMD EPYC).", "r²SCAN single point (10 atoms, 384 k-points): 50 s on 4 vCPUs (AMD EPYC).", "Together these used 14 vCPU-minutes."]}}